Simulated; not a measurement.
{"formula": "Ca2Ni3ZnAs4", "space_group": "P-4m2", "property": "electric field gradients and quadrupole couplings", "method": {"name": "r²SCAN", "program": "our DFT code", "known_error": "In our tests on 74 crystals, 83 quadrupole couplings of various elements lay typically 10% from the measured ones, and within 25% four times in five, though small ones can be far off."}, "notes": ["The gradients are for atoms at rest. Vzz is the tensor's principal value of largest size. A coupling is the size of eQVzz/h, for the isotope's tabulated quadrupole moment Q (Stone, IAEA, INDC(NDS)-0833, 2021). A site's number counts its element's sites in the structure's order."], "caution": "Some of these results are doubtful; see the notes after them.", "values": {"sites": {"Ca": {"Vzz_1e21_V_per_m2": 0.79, "asymmetry": 0.56, "isotope": "43Ca", "quadrupole_coupling_size_MHz": 0.78, "highest_NQR_line_MHz": 0.162}, "Ni1": {"Vzz_1e21_V_per_m2": 1.13, "asymmetry": 0.0, "isotope": "61Ni", "quadrupole_coupling_size_MHz": 4.41, "highest_NQR_line_MHz": 2.21}, "Ni2": {"Vzz_1e21_V_per_m2": -1.85, "asymmetry": 0.29, "isotope": "61Ni", "quadrupole_coupling_size_MHz": 7.26, "highest_NQR_line_MHz": 3.68}, "Zn": {"Vzz_1e21_V_per_m2": -0.22, "asymmetry": 0.0, "isotope": "67Zn", "quadrupole_coupling_size_MHz": 0.644, "highest_NQR_line_MHz": 0.193}, "As1": {"Vzz_1e21_V_per_m2": -13.5, "asymmetry": 0.0, "Vzz_axis": "along c", "isotope": "75As", "quadrupole_coupling_size_MHz": 101, "highest_NQR_line_MHz": 50.7}, "As2": {"Vzz_1e21_V_per_m2": -14.0, "asymmetry": 0.0, "Vzz_axis": "along c", "isotope": "75As", "quadrupole_coupling_size_MHz": 105, "highest_NQR_line_MHz": 52.6}, "As3": {"Vzz_1e21_V_per_m2": 3.45, "asymmetry": 0.13, "Vzz_axis": "at right angles to c", "isotope": "75As", "quadrupole_coupling_size_MHz": 25.9, "highest_NQR_line_MHz": 13.0}}}, "structure": {"cell": {"a": 4.137, "c": 9.841}, "sites": [["Ca", "2g", 0, 0.5, 0.2587], ["Ni", "1a", 0, 0, 0], ["Ni", "2g", 0, 0.5, 0.6173], ["Zn", "1b", 0.5, 0.5, 0], ["As", "1c", 0.5, 0.5, 0.5], ["As", "1d", 0, 0, 0.5], ["As", "2g", 0, 0.5, 0.8562]], "relaxed_in": "r²SCAN", "starting_structure": "a calculated one from the Alexandria database"}, "ground_state": {"method": "r²SCAN", "program": "our DFT code", "energy_above_hull_meV_per_atom": 52, "magnetic_order": "none"}, "notes_on_the_results": {"notes": ["By Löwdin's projections, As1's p orbital along the axis of Vzz holds 1.41 electrons, and the two across it 1.14 each on average; As2's p orbital along the axis of Vzz holds 1.41 electrons, and the two across it 1.14 each on average; As3's p orbital along the axis of Vzz holds 1.42 electrons, and the two across it 1.40 each on average. These counts move charge from anions to cations, so they compare only between sites with like neighbours, and to about 0.03 electron. In our tests such counts followed large changes of a gradient, but not always those of about 10%.", "The gradient at Ni1 and Ni2 is less sure than the known error says. In our repeats of gradients over 0.3 × 10²¹ V/m² that passed our other checks, our DFT code's and VASP's sizes differed by over a quarter at 17 of 48 sites of Ni and 12 of 44 of Ir, against 4% of all others.", "At Ca, Ni1, Ni2 and Zn, a coarser mesh of k-points may change the gradient by up to a quarter, or by 0.04 × 10²¹ V/m² where it is small."]}, "run_times": {"this_property": ["Our DFT code, r²SCAN single point with electric field gradients, 2 runs (10 atoms): 26 s (1,152 k-points) and 32 s (2,352 k-points) on 16 vCPUs (AMD EPYC).", "Our DFT code, r²SCAN single point (10 atoms, 576 k-points): 62 s on 4 vCPUs (AMD EPYC).", "Together these used 20 vCPU-minutes."]}}